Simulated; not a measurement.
{"formula": "Sc3RhSi3", "space_group": "Pnma", "property": "vacancy", "of": {"defect": "Si vacancy", "site": ["Si", "4c", 0.3419, 0.25, 0.7494], "charge": 0}, "method": {"name": "r²SCAN supercell, relaxed in a fixed cell", "program": "dft", "known_error": "In 25 pure metals the vacancy's energy was 0.3 eV from the measured one on average and up to 1.1 eV off; no alloy or metallic compound was checked, and of magnetic compounds only two oxides, whose O vacancies were 0.3 and 0.9 eV too high."}, "notes": ["It is in a ferromagnetic supercell of 84 atoms that repeats every 10.2 Å.", "In the compound the chemical potential of Si is at most its element's, and wherever it is lower, the vacancy costs less by as much.", "An element's sites are numbered in the order in which the structure lists them."], "caution": "The crystal's structure or ground state is in some doubt; see the notes after the results.", "values": {"formation_energy_with_its_atom_put_in_its_element_eV": 2.79, "the_same_with_no_atom_moved_eV": 2.96, "element_as": "Si (space group Fd-3m)", "change_of_net_moment_muB": -1.5}, "structure": {"cell": {"a": 11.679, "b": 4.016, "c": 10.194}, "sites": [["Sc", "4c", 0.0206, 0.25, 0.1227], ["Sc", "4c", 0.1017, 0.25, 0.42], ["Sc", "4c", 0.2996, 0.25, 0.1581], ["Rh", "4c", 0.1784, 0.25, 0.8887], ["Si", "4c", 0.0446, 0.25, 0.6946], ["Si", "4c", 0.3228, 0.25, 0.5138], ["Si", "4c", 0.3419, 0.25, 0.7494]], "relaxed_in": "r²SCAN", "starting_structure": "a calculated one from the Materials Project"}, "ground_state": {"method": "r²SCAN", "program": "dft", "energy_above_hull_meV_per_atom": 0, "magnetic_order": "ferromagnetic", "kind_of_order_is_decided_in_this_method": false}, "notes_on_the_results": {"notes": ["Of the sites that DFT relaxed, the cheapest is Si3.", "Relaxing moves the nearest atoms: 1 Rh by 0.16 Å outwards; 2 Si by 0.02 Å inwards; 4 Sc by 0.08 Å inwards.", "A learned potential (PET-OMat) gave DFT its first guesses, and found no other low minimum by pushing the atoms around this vacancy. Also relaxed: Si1, 0.24 eV higher (its largest move is Rh's 0.29 Å); Si2, 0.26 eV higher (its largest move is Sc's 0.17 Å). That comparison is only on the relaxation's coarser k-points.", "The remaining notes are on the crystal's structure and ground state.", "Learned potentials relaxed some other structures of this formula and put them higher, and DFT didn't calculate them, so one may still be lower.", "The magnetic order is undecided, since the lowest states are too close to rank with confidence. DFT often gives a metal weak moments that the real one lacks, so this one's may not be real."]}, "run_times": {"this_property": ["The learned potential PET-OMat, relaxations of a supercell with a vacancy (83 atoms, 3 defect positions): 40 s on 16 vCPUs (AMD EPYC).", "r²SCAN relaxation in a fixed cell, 4 runs (3×3×3 k-mesh, spin-polarised): from 5.1 min (84 atoms, 4 steps) to 12 min (83 atoms, 5 steps) on 16 vCPUs (AMD EPYC), summing to 39 min.", "r²SCAN single point (28 atoms, 360 k-points, spin-polarised): 69 s on 16 vCPUs (AMD EPYC).", "r²SCAN single point (28 atoms, 81 k-points, spin-polarised): 98 s on 4 vCPUs (Intel Xeon 6975P-C).", "r²SCAN single point, 4 runs (83 atoms, spin-polarised): from 4.0 min (3×3×3 k-mesh) to 19 min (120 k-points) on 16 vCPUs (AMD EPYC), summing to 40 min.", "Together these used 22 vCPU-hours.", "Its runs, timed or not, include those on the perfect crystal, but not any shared ones behind its element's energy."]}}